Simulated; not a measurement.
{"formula": "La2NiInO6", "space_group": "P2_1/c", "property": "a calculation that gave no result", "of": {"calculation": "magnetocrystalline anisotropy", "settings": {"functional": "r2SCAN", "self-consistent": false}}, "method": {"name": "magnetocrystalline anisotropy, for the crystal as relaxed in r²SCAN+U (U = 2.4 eV on Ni)", "program": "dft"}, "notes": ["The remaining notes are on the crystal's structure and ground state.", "In our tests on oxides, the gap in r²SCAN with a U missed measured ones by 0.5 eV on average, and was about as often too wide as too narrow.", "r²SCAN+U can choose the wrong magnetic order, or give one to a crystal that really has none."], "structure": {"cell": {"a": 5.577, "b": 5.589, "c": 9.772, "beta": 122.52}, "sites": [["La", "4e", 0.2329, 0.0387, 0.7455], ["Ni", "2a", 0, 0, 0], ["In", "2d", 0.5, 0, 0.5], ["O", "4e", 0.1466, 0.2263, 0.4501], ["O", "4e", 0.2161, 0.7014, 0.4471], ["O", "4e", 0.3424, 0.0218, 0.2501]], "relaxed_in": "r²SCAN+U (U = 2.4 eV on Ni)", "starting_structure": "a calculated one from the Alexandria database"}, "ground_state": {"method": "r²SCAN+U", "program": "dft", "energy_above_hull_meV_per_atom": 52, "magnetic_order": "ferromagnetic"}, "notes_on_the_results": {"notes": ["The anisotropy is not settled, since second variation couldn't be solved, and self-consistent runs alone aren't made for an order of so low a symmetry. The finest k-mesh has 60 points, with a smearing of 0.05 eV.", "The remaining notes are on the crystal's structure and ground state.", "The gap depends on the magnetic order: on the k-points of the final runs in r²SCAN+U, an order with opposed spins at +6.0 meV per Ni has a gap about 0.4 eV wider than the given order's."]}, "run_times": {"this_calculation": ["r²SCAN single point with force-theorem magnetic anisotropy, stopped by an error (20 atoms, 60 k-points, spin-polarised): 45 s on 16 vCPUs (AMD EPYC).", "r²SCAN single point (20 atoms, 60 k-points, spin-polarised): 24 s on 16 vCPUs (AMD EPYC).", "pymatgen, Ewald sums of magnetic dipoles: 1 s on 4 vCPUs (AMD EPYC).", "Together these used 18 vCPU-minutes."]}}